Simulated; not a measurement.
{"formula": "BiI3", "space_group": "R-3", "property": "relaxed structure and ground state", "method": {"name": "OFR2", "program": "VASP 6.6.1", "in_general": "The crystal is relaxed with density functional theory in VASP, a plane-wave PAW code, using OFR2, a meta-GGA functional that takes the density's Laplacian in place of the orbitals' kinetic energy, with spin. DFT starts from a learned potential's guess (PET-MAD or PET-OMat) where that lies near the starting structure, and from the starting structure too where the guess goes far. A few collinear magnetic orders are tried wherever a moment survives, and the relaxation keeps the starting symmetry unless such an order lowers it. All this is at 0 K, for perfectly ordered crystals, without zero-point energy, spin–orbit coupling, a Hubbard U or long-range dispersion forces. VASP gives the energies, forces and stresses, and our own optimiser moves the atoms and the cell, with the stress corrected for the finite cutoff. In our tests 14 of 17 magnets with up to four atoms gave a result, for 4 to 38 core-hours each, and most larger ones hadn't after three hours on 16 CPUs. Its stress missed its energy's slope by enough to move the volumes of elemental H, Mn and Fe by 4 to 5%, and its forces on Zr were noisy by up to 0.08 eV/Å. Two elements that it doesn't take here converged in it to energies that seem too low by over 0.1 eV per atom, and a compound could do the same.", "caveats": ["Spin–orbit coupling, which is left out, may narrow this gap. In our tests on 266 insulators with bismuth, pooled over methods from PBE and r²SCAN to hybrids and G₀W₀, it took 0.45 eV off the gap in the median, and up to 1.7.", "In our tests this functional took one or more elements, which it isn't run on, to energies that seem too low by over 0.1 eV per atom. A compound could do the same."]}, "values": {"volume_Å3_per_atom": 43.01, "density_g_per_cm3": 5.69, "formation_energy_eV_per_atom": -0.483, "band_gap_eV": 2.57, "least_direct_gap_eV": 2.58, "magnetic_order": "none"}, "structure": {"cell": {"a": 7.547, "c": 20.925}, "sites": [["Bi", "6c", 0, 0, 0.1665], ["I", "18f", 0.0073, 0.3354, 0.9192]], "relaxed_in": "OFR2", "starting_structure": "a measured one from the Crystallography Open Database", "before_relaxation": {"space_group": "R-3", "cell": {"a": 7.516, "c": 20.718}, "sites": [["Bi", "6c", 0, 0, 0.1667], ["I", "18f", 0.002, 0.3415, 0.9195]]}}, "measured": ["Measured at an unlisted temperature: a = 7.516 Å and c = 20.718 Å (Zeitschrift für Kristallographie 123, 67, 1966; COD 8104287). The relaxed volume is 1.8% larger. In the measured cell, the relaxed fractional coordinates put every atom within 0.08 Å of its measured place."], "notes_on_the_results": {"notes": ["Relaxed BiI₃: space group R-3, 8 atoms in the primitive cell, 43.01 Å³ per atom, 5.69 g/cm³", "Neighbours: Bi has 6 I (3 at 3.07 and 3 at 3.08 Å) [BiI₆ octahedron]. I has 2 Bi at 3.07 and 3.08 Å (90° apart).", "The strongest bonds, judged by their lengths, form layers, and the shortest contact between those is I–I at 4.21 Å.", "Formation energy: −0.483 eV per atom, from rhombohedral Bi (space group R-3m) and solid I₂ (space group Cmce).", "Magnetism: no moments survive from a start with parallel spins.", "Band gap (OFR2): 2.57 eV, indirect, from a point near k = (0.09, 0.07, 0.84) to the zone-boundary point k = (0, 0, 1.5). At their nearest, the two edges' k-points lie 0.24 Å⁻¹ apart. The least direct gap is 2.58 eV, at a point near k = (0, 0, 1). Spin–orbit coupling, which is left out, may narrow this gap. In our tests on 266 insulators with bismuth, pooled over methods from PBE and r²SCAN to hybrids and G₀W₀, it took 0.45 eV off the gap in the median, and up to 1.7. Here k is in the reciprocal axes of the conventional cell."]}, "run_times": {"this_calculation": ["VASP, OFR2 single point (8 atoms, 16 k-points, spin-polarised, light settings): 4.6 min on 4 vCPUs (AMD EPYC).", "The learned potential PET-OMat, finite-difference Hessian to precondition DFT's relaxation, 2 runs (8 atoms): 8 to 12 s each on 4 vCPUs (AMD EPYC).", "VASP, OFR2 relaxation, 2 runs (8 atoms): 12 min (16 k-points, 4 steps) and 13 min (4×4×4 k-mesh, 3 steps) on 16 vCPUs (AMD EPYC).", "VASP, OFR2 single point with band energies (8 atoms, 3×3×3 k-mesh, bands at 91 k-points): 4.1 min on 16 vCPUs (AMD EPYC).", "Together these used 8.3 vCPU-hours."]}}